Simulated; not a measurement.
{"formula": "HfTi3Si4", "space_group": "Pm", "property": "electric field gradients and quadrupole couplings", "method": {"name": "r²SCAN", "program": "dft", "known_error": "In our tests on 74 crystals, 83 quadrupole couplings of various elements lay typically 10% from the measured ones, and within 25% four times in five, though small ones can be far off."}, "notes": ["The gradients are for atoms at rest. Vzz is the tensor's principal value of largest size. A coupling is the size of eQVzz/h, for the isotope's tabulated quadrupole moment Q (Stone, IAEA, INDC(NDS)-0833, 2021). A site's number counts its element's sites in the structure's order.", "Spin–orbit coupling is left out, which can move the gradients at and beside Hf. In our tests it moved some heavy elements' by next to nothing, and Bi's in Bi₂Se₃ by over half."], "caution": "Some of these results are doubtful; see the notes after them.", "structure": {"cell": {"a": 5.059, "b": 3.666, "c": 6.613, "beta": 90.5}, "sites": [["Hf", "1a", 0, 0, 0], ["Ti", "1a", 0.2435, 0, 0.4992], ["Ti", "1b", 0.4972, 0.5, 0.1481], ["Ti", "1b", 0.7435, 0.5, 0.6475], ["Si", "1a", 0.5132, 0, 0.8633], ["Si", "1a", 0.7225, 0, 0.3716], ["Si", "1b", 0.0143, 0.5, 0.2912], ["Si", "1b", 0.2326, 0.5, 0.7697]], "relaxed_in": "r²SCAN", "starting_structure": "a calculated one from the Open Quantum Materials Database"}, "values": {"sites": {"Hf": {"Vzz_1e21_V_per_m2": -5.33, "asymmetry": 0.26, "isotope": "177Hf", "quadrupole_coupling_size_MHz": 434, "highest_NQR_line_MHz": 92.4}, "Ti1": {"Vzz_1e21_V_per_m2": -0.7, "asymmetry": 0.93, "Vzz_axis": "at 46° to its shortest bond (to Si)", "isotope": "49Ti", "quadrupole_coupling_size_MHz": 4.16, "highest_NQR_line_MHz": 0.809}, "Ti2": {"Vzz_1e21_V_per_m2": -1.05, "asymmetry": 0.05, "Vzz_axis": "at 69° to its shortest bond (to Si)", "isotope": "49Ti", "quadrupole_coupling_size_MHz": 6.29, "highest_NQR_line_MHz": 1.35}, "Ti3": {"Vzz_1e21_V_per_m2": -0.72, "asymmetry": 0.84, "Vzz_axis": "at 51° to its shortest bond (to Si)", "isotope": "49Ti", "quadrupole_coupling_size_MHz": 4.3, "highest_NQR_line_MHz": 0.852}, "Si1": {"Vzz_1e21_V_per_m2": -1.69, "asymmetry": 0.04}, "Si2": {"Vzz_1e21_V_per_m2": -1.2, "asymmetry": 0.22}, "Si3": {"Vzz_1e21_V_per_m2": -1.34, "asymmetry": 0.62}, "Si4": {"Vzz_1e21_V_per_m2": -1.81, "asymmetry": 0.7}}}, "ground_state": {"method": "r²SCAN", "program": "dft", "energy_above_hull_meV_per_atom": 17, "magnetic_order": "none"}, "notes_on_the_results": {"notes": ["At Hf, Si1, Si2, Si3 and Si4, a coarser mesh of k-points may change the gradient by up to a quarter, or by 0.04 × 10²¹ V/m² where it is small.", "Where the asymmetry is near 1, Vzz's sign and axis say little."]}, "run_times": {"this_property": ["r²SCAN single point with electric field gradients, 2 runs (8 atoms): 25 s (1,512 k-points) and 56 s (3,168 k-points) on 16 vCPUs (AMD EPYC)."]}}